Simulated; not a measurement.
{"material": "amorphous Sb₄₀Se₆₀", "family": "selector and phase-change alloys", "design": {"base": "Se", "second": "Sb", "second_percent": 40, "third": null, "third_percent": 0, "fourth": null, "fourth_percent": 0}, "nominal_atomic_percent": {"Sb": 40.0, "Se": 60.0}, "method": "One cell of this glass, which learned potentials quenched from the melt and DFT then relaxed. One cell's values scatter about the glass's. The melts were cooled under a load, which was chosen to bring six trial glasses near their measured densities. So fast a quench leaves more disorder than a real glass has, and the composition may really crystallise or unmix. VASP then calculated the cells in r²SCAN+rVV10 at one k-point, without spin. A cell counts as relaxed if no force is over 0.15 eV/Å. A learned potential proposes how the ions follow a strain or a field, and directions in which it slides are pinned. That can leave one cell's modulus a fifth too high. The moduli are Voigt's averages, an upper bound. Neighbours are counted within 0.4 Å of the sum of their covalent radii but not across four-membered rings, and their means are over the atoms. The mean bond length averages each kind of bond's median. The formation energy is from the elements' crystals and molecules, whose runs had their own cutoff and k-meshes, with no correction. The electrons' responses are plain r²SCAN's. The spectrum is of independent electrons on a finer mesh, with the empty bands raised by HSE06's shift. Tauc's line is fitted where α is 100,000 to 400,000 per cm. The index is at 1550 nm, from that spectrum alone. The index leaves out the defects' absorption, below the Tauc gap or under 0.25 eV in r²SCAN. A nearly gapless cell's index can be a fifth from the others'.", "check_against_measurements": {"summary": "Against measurements on chalcogenide films and glasses, this method's mean error, and its root-mean-square error in a change, were: density 3% low and 4% (32 cases, and 1 with no value); Young's modulus 14% low and 20% (32 cases); index 7% high and 11% (18 cases); dielectric constant κ 4% high and 24% (8 cases, and 2 with no value); Tauc gap 22% low and 29% (27 cases). Over amorphous materials of all sorts, they were 1% high and 2% for 50 bond lengths, and 1% high and 13% for 53 coordination numbers. Between like materials the Tauc gap did no better than predicting no change. There were too few cases to judge dielectric constant κ. No formation energy or thermal conductivity was compared.", "properties": {"density": {"bar": "met", "least_change_taken_as_resolved": "10%"}, "Young's modulus": {"bar": "missed, with an error in a change of 20%, against a bar of 13% and 44% for predicting no change", "least_change_taken_as_resolved": "22%"}, "refractive index": {"bar": "missed, with an error in a change of 11%, against a bar of 3.5% and 22% for predicting no change", "least_change_taken_as_resolved": "13%"}, "mean bond length": {"bar": "missed, with an error in a change of 2.7% among films, against a bar of 2% and 22% for predicting no change", "least_change_taken_as_resolved": "4%"}, "mean coordination number": {"bar": "missed, with an error in a change of 13% (15% among films), against a bar of 10% and 69% for predicting no change", "least_change_taken_as_resolved": "17%"}}, "failed": {"Tauc gap, between like materials": "an error in a change of 29%, against a bar of 9% and 24% for predicting no change"}}, "atoms_in_the_cell": {"Sb": 40, "Se": 60}, "density_g_per_cm3": 5.2, "youngs_modulus_gpa": 17.074, "mean_coordination": 2.5, "mean_bond_length_angstrom": 2.641, "formation_energy_ev_per_atom": -0.194, "bulk_modulus_gpa": 14.656, "shear_modulus_gpa": 6.538, "failures": [], "structure_from_the_learned_potential": {"cubic_cell_side_angstrom": 14.401, "positions_angstrom": {"Sb": [[9.647, 10.98, 12.849], [10.805, 6.514, 1.205], [5.539, 5.764, 9.836], [5.025, 4.361, 3.748], [1.394, 8.691, 9.25], [0.695, 14.178, 11.157], [2.75, 0.441, 14.253], [10.944, 0.357, 13.231], [12.934, 9.043, 4.508], [5.616, 8.096, 2.24], [11.784, 5.555, 5.95], [12.427, 7.26, 12.37], [13.205, 2.905, 8.786], [1.09, 6.457, 5.73], [1.978, 8.192, 1.179], [9.542, 11.171, 2.39], [10.439, 9.326, 7.409], [9.927, 0.966, 2.987], [7.432, 9.401, 5.353], [4.021, 7.296, 12.56], [8.876, 4.942, 3.672], [7.083, 11.018, 9.464], [13.222, 2.869, 0.54], [0.38, 14.318, 5.065], [10.076, 3.522, 11.835], [5.124, 12.806, 12.052], [2.357, 10.998, 11.966], [11.389, 13.754, 8.114], [8.977, 2.202, 6.525], [12.726, 10.607, 10.062], [1.187, 5.083, 11.112], [4.468, 8.274, 7.274], [6.616, 0.301, 0.64], [7.378, 0.42, 9.287], [1.986, 2.516, 2.691], [8.186, 5.577, 7.265], [12.704, 9.808, 0.888], [5.857, 4.165, 13.289], [4.229, 1.056, 6.228], [3.358, 12.56, 3.665]], "Se": [[12.136, 13.099, 10.581], [9.007, 11.227, 6.359], [10.595, 5.462, 8.246], [0.795, 10.448, 1.408], [9.437, 9.16, 0.229], [6.577, 6.9, 11.967], [13.731, 3.9, 6.366], [10.601, 8.201, 3.887], [10.133, 5.943, 12.899], [3.33, 8.796, 3.28], [12.159, 11.714, 2.556], [10.116, 1.64, 8.915], [12.336, 11.227, 13.118], [7.401, 0.156, 6.687], [5.291, 10.51, 6.319], [12.397, 2.352, 11.92], [1.246, 2.895, 9.703], [6.652, 10.405, 2.976], [0.956, 8.773, 12.048], [2.559, 5.057, 3.3], [6.926, 0.268, 12.45], [7.489, 4.162, 9.339], [4.807, 12.832, 0.58], [2.096, 6.202, 8.927], [13.831, 0.462, 7.982], [13.893, 2.792, 3.116], [3.222, 0.672, 11.696], [4.907, 0.286, 3.873], [8.475, 13.387, 3.658], [1.857, 2.04, 5.527], [13.178, 5.794, 10.348], [12.581, 10.987, 7.41], [1.303, 13.777, 2.586], [12.749, 0.284, 0.66], [5.295, 13.002, 9.264], [8.13, 5.999, 1.463], [3.914, 9.331, 9.669], [11.093, 1.327, 5.325], [4.136, 5.606, 0.164], [14.288, 7.043, 3.433], [4.108, 9.335, 14.149], [2.005, 8.923, 6.395], [7.85, 2.5, 3.564], [9.099, 12.779, 0.307], [7.568, 7.914, 8.164], [4.358, 3.814, 11.173], [11.172, 4.317, 2.628], [2.158, 12.666, 6.027], [1.334, 2.915, 14.236], [5.955, 6.652, 4.585], [4.782, 2.27, 0.54], [6.679, 10.576, 12.006], [1.436, 12.137, 9.735], [13.273, 7.549, 6.839], [5.012, 3.579, 6.227], [13.61, 6.261, 14.369], [0.881, 12.702, 13.376], [10.3, 9.506, 10.019], [9.413, 2.357, 14.082], [8.921, 12.826, 9.862]]}}, "structure_relaxed_by_dft": {"cubic_cell_side_angstrom": 14.531, "positions_angstrom": {"Sb": [[9.763, 11.131, 13.006], [10.905, 6.652, 1.168], [5.529, 5.844, 9.923], [5.059, 4.37, 3.721], [1.317, 8.62, 9.339], [0.707, 14.228, 11.38], [2.823, 0.359, 14.392], [11.035, 0.482, 13.24], [13.068, 9.056, 4.482], [5.68, 8.144, 2.23], [11.831, 5.532, 6.086], [12.543, 7.367, 12.383], [13.293, 2.927, 8.873], [1.076, 6.53, 5.766], [1.962, 8.136, 1.298], [9.71, 11.43, 2.378], [10.514, 9.443, 7.427], [10.205, 1.212, 3.098], [7.442, 9.423, 5.418], [4.025, 7.278, 12.787], [9.042, 5.11, 3.71], [7.201, 11.031, 9.563], [13.42, 2.844, 0.618], [0.518, 14.415, 5.137], [10.053, 3.683, 12.033], [5.198, 12.897, 12.13], [2.451, 11.011, 11.967], [11.431, 13.943, 8.181], [8.995, 2.286, 6.641], [12.711, 10.712, 10.169], [1.152, 5.13, 11.172], [4.358, 8.338, 7.257], [6.685, 0.303, 0.582], [7.346, 0.328, 9.293], [2.052, 2.526, 2.736], [8.204, 5.598, 7.394], [12.801, 9.858, 0.834], [5.891, 4.144, 13.343], [4.292, 1.119, 6.276], [3.533, 12.72, 3.746]], "Se": [[12.199, 13.224, 10.629], [8.967, 11.281, 6.425], [10.635, 5.524, 8.392], [0.775, 10.401, 1.43], [9.486, 9.334, 0.254], [6.557, 6.929, 12.103], [13.881, 4.024, 6.514], [10.734, 8.283, 3.856], [10.199, 6.139, 12.952], [3.4, 8.813, 3.336], [12.322, 11.792, 2.502], [10.14, 1.615, 9.045], [12.464, 11.33, 13.216], [7.464, 0.175, 6.677], [5.303, 10.558, 6.389], [12.402, 2.569, 12.09], [1.155, 2.862, 9.876], [6.803, 10.394, 3.044], [0.955, 8.864, 12.089], [2.575, 5.084, 3.392], [6.957, 0.303, 12.516], [7.423, 4.158, 9.429], [4.855, 12.966, 0.548], [2.114, 6.159, 8.961], [13.896, 0.505, 8.093], [14.055, 2.563, 3.196], [3.226, 0.635, 11.812], [5.005, 0.379, 3.905], [9.015, 13.606, 3.817], [1.896, 2.087, 5.608], [13.337, 5.967, 10.318], [12.602, 11.072, 7.493], [1.41, 13.872, 2.698], [12.917, 0.275, 0.474], [5.352, 13.005, 9.348], [8.271, 6.077, 1.46], [3.842, 9.345, 9.682], [11.229, 1.629, 5.501], [4.284, 5.59, 0.252], [14.434, 7.024, 3.446], [4.018, 9.349, 14.34], [1.905, 9.027, 6.475], [8.042, 2.625, 3.683], [9.263, 13.016, 0.294], [7.465, 7.874, 8.32], [4.281, 3.916, 11.302], [11.353, 4.505, 2.626], [2.426, 12.888, 6.133], [1.408, 2.97, 14.5], [6.093, 6.622, 4.52], [4.812, 2.243, 0.495], [6.748, 10.658, 12.099], [1.391, 12.246, 9.85], [13.313, 7.608, 6.815], [5.146, 3.625, 6.212], [13.734, 6.326, 14.335], [1.038, 12.662, 13.52], [10.263, 9.62, 10.04], [9.434, 2.373, 14.227], [8.971, 12.945, 9.885]]}}, "run_times": ["melt and quench on a learned NEP in LAMMPS, and an anneal on PET-MAD-S 1.6, 6 runs (100 atoms): 774 to 1,370 s each on 4 vCPUs (AMD EPYC, Intel Xeon).", "r²SCAN+rVV10 relaxation in VASP, 6 runs (100 atoms): 333 to 1,267 s each on 16 vCPUs (AMD EPYC, Intel Xeon).", "r²SCAN response to a field in VASP, 3 runs (100 atoms): 1,428 to 6,536 s each on 16 vCPUs (AMD EPYC, Intel Xeon).", "r²SCAN+rVV10 force constants in VASP, 3 runs (100 atoms): 419 to 495 s each on 16 vCPUs (AMD EPYC, Intel Xeon).", "r²SCAN+rVV10 elastic constants in VASP, 6 runs (100 atoms): 641 to 1,276 s each on 16 vCPUs (AMD EPYC, Intel Xeon).", "HSE06 levels in VASP, 4 runs (100 atoms): 137 to 197 s each on 16 vCPUs (AMD EPYC, Intel Xeon).", "r²SCAN optical spectrum in VASP, 4 runs (100 atoms): 421 to 654 s each on 16 vCPUs (AMD EPYC, Intel Xeon).", "r²SCAN response to a field in VASP, with no result: 73 s on 16 vCPUs (Intel Xeon)."]}